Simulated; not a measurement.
{"formula": "Ba2Cu2FeO6", "space_group": "R-3m", "property": "magnetic ground state among collinear orders", "method": {"name": "r²SCAN+U (U = 2.5 eV on Fe)", "program": "dft", "known_error": "On oxides and halides with a U in our tests, it told rightly whether a magnet has a net moment or is an antiferromagnet in 158 of 184, missed measured ordered moments by 0.3 μB on average, and gave an order to 10 of 11 that really have none. Its competing phases and elements may have used any of our builds. Put on one zero, their energies agreed within 0.13 meV per atom in nine of ten, but about one magnetic run in fifty ended in another state."}, "notes": ["The moments are spins alone, and a site's is that within a sphere whose radius is about 0.4 of its atom's shortest bond.", "The polarisation is averaged over about 0.1 eV.", "r²SCAN binds monovalent Cu in oxides too weakly against divalent Cu and the metal, by about 0.1 eV for each Cu atom in our test against measurement. So it makes Cu₂O unstable against CuO and Cu, though the real one is stable."], "caution": "Some of these results are doubtful; see the notes after them.", "values": {"magnetic_order": "ferrimagnetic", "kind_of_order_is_decided_in_this_method": false, "net_moment_μB_per_formula_unit": 2.0, "magnetisation_T": 0.15, "site_moments_μB": {"Cu": -0.57, "Fe": 3.81, "O": -0.15}, "spin_polarisation_at_fermi_level_percent": 100, "whole_band_gap_of_the_insulating_spin_eV": 2.36, "list_of_orders": [{"order": "spins opposed in all of the Cu–Cu pairs at 2.69 Å and all of the Cu–Fe pairs at 3.60 Å", "energy_meV_per_magnetic_atom": -93}, {"order": "the ground state's order (spins opposed in none of the Cu–Cu pairs at 2.69 Å and all of the Cu–Fe pairs at 3.60 Å)", "energy_meV_per_magnetic_atom": -93}, {"order": "spins opposed in all of the Cu–Cu pairs at 2.69 Å and half of the Cu–Fe pairs at 3.60 Å", "energy_meV_per_magnetic_atom": -49}, {"order": "parallel spins (0.4 μB on Cu)", "energy_meV_per_magnetic_atom": 0}]}, "structure": {"cell": {"a": 5.806, "c": 15.928}, "sites": [["Ba", "6c", 0, 0, 0.2233], ["Cu", "6c", 0, 0, 0.418], ["Fe", "3a", 0, 0, 0], ["O", "18h", 0.1541, 0.8459, 0.0788]], "relaxed_in": "r²SCAN+U (U = 2.5 eV on Fe)", "starting_structure": "a calculated one from the Alexandria database"}, "ground_state": {"method": "r²SCAN+U", "program": "dft", "energy_above_hull_meV_per_atom": 145}, "notes_on_the_results": {"notes": ["By their coarse meshes of k-points, the list's energies can be several meV off.", "The magnetic order is undecided, since the lowest states are too close to rank with confidence. One of them has opposed spins and no net moment, and the values are for another. Spins are parallel out to 2.61 Å, and opposed in all of the Cu–Fe pairs at 3.61 Å and in none of the Cu–Cu pairs at 4.30 Å. The pairs that O bridges at over 140° are Cu–O–Fe at 3.61 Å (144°), all opposed.", "This is the lowest state found from 14 collinear starts. The list's distances and energies, per Cu or Fe atom, are from rougher runs with fewer k-points, on the structure relaxed from parallel spins. With the two compared states relaxed and with the full k-points, this state lies 97 meV per Cu or Fe atom below parallel spins. The order that is lowest in the list ends 0.3 meV per Cu or Fe atom above this one. The list leaves out further states, from −44 up.", "The electrons with a U may settle in several states, and this is the lowest that a search found in this cell.", "It is a half-metal, with its gap in the minority spin.", "The crystal comes out as a metal with its U, which suits insulators: a U favours moments, and an order of charges or orbitals that would open a gap can be missed."]}}